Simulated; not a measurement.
{"formula": "YRu3B2", "space_group": "P6/mmm", "property": "relaxed structure and formation energy", "method": {"name": "r²SCAN", "program": "dft", "known_error": "On alloys and other crystals with few anions or none in our tests, it missed measured formation enthalpies by 0.05 eV per atom and volumes by 1.5% on average."}, "notes": ["A learned potential took the relaxation's first steps, and DFT finished it. No distortion of lower symmetry was looked for, except any that an order of spins or orbitals brings, so the crystal may be unstable against one.", "The hull is built from a list of measured and predicted phases of these elements, in the same method. Most of those were relaxed by a learned potential and then loosely by DFT, which in a few left the potential's cell as it was.", "In our tests the cohesive energies of 22 transition metals missed by 0.4 eV per atom on average, and a compound carries its elements' errors in proportion.", "The states at the Fermi level are averaged over about 0.1 eV.", "The formation energy is relative to hcp Y (ferromagnetic in r²SCAN, unlike the real metal; the moments lower it by about 40 meV per atom), hcp Ru and α-rhombohedral B.", "Our list of phases has no other structure of this formula, so none was compared."], "values": {"formation_energy_eV_per_atom": -0.505, "energy_above_hull_meV_per_atom": 9, "cohesive_energy_eV_per_atom": 6.4, "band_gap_eV": 0.0, "states_at_fermi_level_per_eV_per_atom": 0.6, "unenhanced_sommerfeld_coefficient_mJ_per_K2_per_mol_of_atoms": 1.41, "density_g_per_cm3": 8.76, "volume_Å3_per_atom": 13.07, "magnetic_order": "none", "dimensions_of_bonding": 3, "is_polar": false, "nearest_neighbours_Å": {"Ru–B": 2.19, "Y–Y": 3.01}, "neighbours": {"Y": "2 Y at 3.01 Å, 12 Ru at 3.13 Å and 6 B at 3.16 Å", "Ru": "4 B at 2.19 Å, 6 Ru (4 at 2.74 and 2 at 3.01 Å) and 4 Y at 3.13 Å", "B": "6 Ru at 2.19 Å and 3 Y at 3.16 Å"}, "lowest_mixture_of_other_formulas": [{"formula": "YRu2B2", "space_group": "Fddd", "share_of_atoms": 0.833, "formation_energy_eV_per_atom": -0.617, "structure_is_by_analogy": true}, {"formula": "Ru", "share_of_atoms": 0.167}], "energy_above_that_mixture_meV_per_atom": 9}, "measured": ["Measured at an unlisted temperature: a = 5.481 Å and c = 3.028 Å (Ku et al., Solid State Communications, 1980; COD 1510826). The relaxed volume is 0.5% smaller.", "The measured Debye temperature is 420 K, from the low-temperature heat capacity, on a polycrystal (Winiarski et al., arXiv:2512.08514, 2025).", "The measured superconducting critical temperature is 0.71 K, from the heat capacity, on a polycrystal (Gaggl et al., arXiv:2512.09314, 2025).", "The measured Sommerfeld coefficient is 14.9 mJ/K² per mole of formula units, at a low temperature, from the heat capacity, on a polycrystal (Winiarski et al., arXiv:2512.08514, 2025).", "Measured: Sommerfeld coefficient 2.48 mJ/(K² mol of atoms) (at a low temperature, from the heat capacity, on a polycrystal).", "Measured: volume 13.13 Å³/atom (diffraction)."], "structure": {"cell": {"a": 5.48, "c": 3.015}, "sites": [["Y", "1a", 0, 0, 0], ["Ru", "3g", 0.5, 0, 0.5], ["B", "2c", "1/3", "2/3", 0]], "relaxed_in": "r²SCAN", "before_relaxation": {"source": "a measured one from the Crystallography Open Database", "space_group": "P6/mmm", "cell": {"a": 5.481, "c": 3.028}, "sites": [["Y", "1a", 0, 0, 0], ["Ru", "3g", 0.5, 0, 0.5], ["B", "2c", "1/3", "2/3", 0]]}}, "notes_on_the_results": {"notes": ["The relaxed crystal is itself among the listed phases, one from the Materials Project, and the Materials Project or the COD lists a sample in its space group.", "No lower state came from starting with parallel or opposed spins."]}, "run_times": {"relaxation_and_ground_state": ["r²SCAN single point, 9 runs: from 4 s (6 atoms, 588 k-points, light settings) to 47 s (12 atoms, 294 k-points, spin-polarised, light settings) on 4 vCPUs (AMD EPYC), summing to 2.8 min.", "r²SCAN single point, 3 runs (12 atoms, spin-polarised, light settings): from 25 s (294 k-points) to 55 s (288 k-points) on 16 vCPUs (AMD EPYC), summing to 1.9 min.", "r²SCAN relaxation (6 atoms, 588 k-points, 5 steps): 19 s on 4 vCPUs (AMD EPYC).", "r²SCAN single point with band energies (6 atoms, 637 k-points, bands at 228 k-points): 10 s on 4 vCPUs (AMD EPYC).", "Together these used 43 vCPU-minutes."]}}